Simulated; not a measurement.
{"formula": "LaRh2B2", "space_group": "I4/mmm", "property": "optical response and colour of a metal", "method": {"name": "r²SCAN", "program": "dft", "known_error": "In our tests on 21 metals, its reflectance near 633 nm missed the measured one by 4 percentage points in the median, but by 19 to 28 in copper, TiN and AuAl₂, and in an earlier test by 38 in VN."}, "notes": ["The spectrum is that of independent particles, without local fields or spin–orbit coupling. The free electrons' damping isn't calculated, but taken as 0.1 eV. The transitions between bands are smeared by 0.1 eV, and their lifetimes, which would smooth peaks and dips, are left out.", "A reflectance is a flat surface's at normal incidence, and the colour is that of its mirror reflection in daylight. They and ε are means over polarisations. The film is free-standing and has that mean ε, and the sunlight is AM1.5G. The sphere is far smaller than the wavelength, and a value for a range is a mean over photon energy. The dip is the lowest clear local minimum from 390 to 750 nm, and its place is only rough.", "r²SCAN misplaces the f levels of La, so the transitions from or to them are unreliable.", "The lowest plasmon is taken as the first energy at which ε₁ rises through zero with an ε₂ under 2, or under 5 if that zero is sharp. The strongest peak of energy loss can lie far higher. Over 8 eV ε₁ often grazes zero, so the plasmon can be many eV wide, and another zero could have counted. Its energy hasn't been tested against measurement."], "caution": "The crystal's structure or ground state is in some doubt; see the notes after the results.", "values": {"unscreened_plasma_energy_of_free_electrons_eV": 4.18, "least_unscreened_plasma_energy_over_polarisations_eV": 3.68, "polarisation_of_plasmon_and_onset": "along c", "lowest_plasmon_eV": 13.45, "interband_onset_eV": null, "reflectance_percent": {"450 nm": 42, "550 nm": 43, "633 nm": 48, "650 nm": 50}, "permittivity_at_633_nm": {"ε1": 5.1, "ε2": 16}, "dip_in_reflectance": {"wavelength_nm": 450, "reflectance_percent": 42}, "interband_ε2": {"0.5 eV": 12, "0.75 eV": 12, "1 eV": 18, "1.25 eV": 20, "1.5 eV": 19, "2 eV": 15, "3 eV": 13, "5 eV": 8.7}, "colour_CIELAB": {"L*": 72, "a*": 2, "b*": 1, "C*": 2}, "sunlight_absorbed_by_an_opaque_piece_percent": 50, "daylight_through_a_10_nm_film_percent": 28, "width_of_hyperbolic_range_eV": 0.0, "absorption_of_a_small_sphere_in_water_um2_per_um3": {"400 to 700 nm": 16, "700 to 1350 nm": 5.7}, "mean_interband_ε2_from_800_to_2500_nm": 16}, "structure": {"cell": {"a": 3.854, "c": 10.331}, "sites": [["La", "2a", 0, 0, 0], ["Rh", "4d", 0, 0.5, 0.25], ["B", "4e", 0, 0, 0.3375]], "relaxed_in": "r²SCAN", "starting_structure": "a calculated one from the Alexandria database"}, "ground_state": {"method": "r²SCAN", "program": "dft", "energy_above_hull_meV_per_atom": 36, "magnetic_order": "none"}, "notes_on_the_results": {"notes": ["The free electrons' plasma energy is 4.18 eV (3.7 across c and 5.0 along c). The plasmon is given for light polarised along c, where the crystal conducts best. That polarisation's ε₁ first rises through zero at 2.10 eV, but with an ε₂ of 5.3 that is too damped to count as a plasmon. The lowest zero that is sharp, or has little loss, is the plasmon at 13.45 eV.", "Up to 8 eV, the mean ε₂ of the transitions between bands has local peaks of 20 at 1.2 eV and 8.7 at 5.0 eV. For light polarised along c, the ε₂ of the transitions between bands is already over 1 at 0.3 eV, the lowest energy that is looked at, so no onset is given. A clear window, in which it stays under 1 just above the plasmon, is looked for only where the plasmon lies under 5 eV.", "At 633 nm, by axis, ε is 9.0 + 20i across c and −2.6 + 5.9i along c. Depending on the polarisation, it reflects 49% across c and 46% along c, a contrast of 3 points.", "Between 0.5 and 5 eV, a small sphere of it in water absorbs with its most prominent peak at 2.00 eV, where its cross-section for each volume is 17 μm² per μm³ and ε is −1.8 + 5.6i for the polarisation that absorbs most. By 5 eV that cross-section has risen further, to 47. The sphere's plasmon needs ε₁ near −3.5 and a small ε₂.", "From 0.71 eV to 2.09 eV, ε₁ is negative for one polarisation and positive for another, and that is the widest of several such stretches. But to count as hyperbolic it has to be larger in size than ε₂ in both, and no such range is 0.05 eV wide. Within that stretch it comes nearest at 0.87 eV, where ε is 8.8 + 16i across c and −8.8 + 16i along c.", "The remaining notes are on the crystal's structure and ground state.", "The crystal lies 36 meV per atom above another structure of this formula, one from OQMD in space group Fddd."]}, "run_times": {"this_property": ["r²SCAN single point with independent-particle optics (5 atoms, 864 k-points, 73 bands, k·p interpolation between the k-points): 48 s on 4 vCPUs (AMD EPYC)."]}}